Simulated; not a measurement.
{"material": "amorphous Sb₆₀Se₄₀", "nominal_atomic_percent": {"Sb": 60.0, "Se": 40.0}, "how_its_cells_were_made": "A learned potential (a NEP) cooled 6 melts of about 100 atoms (starting temperature 1200 K) at 0.7 to 2.1 K/ps, under 0.3 GPa, and another, PET-MAD, annealed them. VASP, in r²SCAN+rVV10 without spin, then relaxed each glass's atoms and volume at 0 K. The melts were cooled under a load, which was chosen to bring six trial glasses near their measured densities. So fast a quench leaves more disorder than a real glass has, and the composition may really crystallise or unmix.", "cell": "Number 1 of 6. One cell's values scatter about the glass's.", "atoms_in_the_cell": {"Sb": 60, "Se": 40}, "structure": {"method": "A learned potential's quench, last relaxed in r²SCAN+rVV10 by our DFT code.", "cubic_cell_side_angstrom": 14.502, "positions_angstrom": {"Sb": [[3.87, 0.29, 14.26], [9.75, 2.95, 7.12], [9.23, 0.46, 3.81], [8.82, 3.12, 2.16], [3.22, 9.48, 5.27], [4.94, 9.14, 1.31], [9.13, 6.77, 6.2], [7.62, 6.86, 1.72], [8.7, 2.36, 10.73], [1.79, 4.25, 11.88], [5.86, 8.36, 11.25], [6.3, 9.8, 5.37], [14.29, 9.96, 6.87], [10.61, 9.98, 11.68], [4.74, 7.01, 7.3], [5.3, 5.1, 14.09], [1.01, 10.01, 13.59], [6.24, 12.17, 12.03], [9.21, 13.21, 7.63], [14.21, 0.08, 3.96], [1.05, 10.44, 3.43], [11.86, 8.14, 0.81], [3.93, 7.35, 3.38], [6.74, 1.1, 5.24], [13.43, 6.52, 4.3], [5.17, 4.77, 10.69], [13.31, 4.21, 12.26], [12.8, 8.65, 9.05], [3.96, 10.52, 11.35], [10.42, 0.97, 13.61], [1.21, 7.16, 14.28], [13.28, 10.66, 0.8], [2.78, 11.12, 1.17], [0.79, 12.98, 12.05], [6.62, 4.75, 7.42], [4.97, 13.58, 8.31], [13.07, 2.69, 4.53], [12.61, 9.33, 4.59], [11.19, 0.88, 5.84], [0.38, 13.66, 7.84], [11.38, 11.98, 13.57], [3.34, 14.29, 11.46], [9.04, 8.02, 8.91], [9.2, 14.05, 11.39], [6.33, 1.9, 14.04], [9.79, 9.51, 5.4], [9.19, 11.64, 0.88], [10.72, 12.6, 3.16], [13.95, 0.7, 10.57], [1.09, 7.68, 2.65], [11.89, 5.26, 9.22], [2.02, 1.98, 10.16], [0.27, 5.25, 8.86], [0.27, 2.8, 1.05], [4.49, 12.75, 3.82], [3.76, 10.95, 8.55], [2.56, 2.16, 6.45], [12.46, 14.45, 1.64], [3.12, 2.63, 3.59], [0.89, 6.8, 6.45]], "Se": [[8.03, 1.11, 7.99], [7.64, 5.39, 9.74], [2.44, 13.89, 6.26], [7.45, 9.95, 12.71], [6.56, 7.33, 4.58], [13.09, 12.24, 6.59], [5.12, 12.49, 14.41], [5.85, 4.84, 2.09], [6.16, 1.81, 11.48], [3.66, 6.68, 9.65], [3.83, 7.44, 13.89], [13.36, 4.96, 0.19], [6.42, 11.05, 3.05], [9.69, 9.18, 1.78], [11.55, 2.67, 9.11], [1.3, 11.61, 9.18], [1.08, 4.23, 3.11], [13.03, 10.52, 10.77], [0.33, 7.48, 10.23], [11.48, 2.46, 1.99], [2.5, 3.26, 14.2], [10.93, 13.51, 9.52], [6.03, 12.79, 6.0], [11.09, 7.71, 12.88], [4.87, 3.22, 8.64], [9.78, 5.55, 2.41], [0.03, 2.51, 6.87], [5.52, 0.47, 2.9], [10.15, 10.27, 7.88], [7.81, 3.46, 4.6], [7.53, 6.25, 13.58], [9.61, 3.37, 13.0], [13.39, 1.71, 12.91], [11.55, 5.7, 6.63], [7.19, 12.36, 9.13], [6.61, 8.93, 8.73], [2.93, 5.3, 5.97], [1.84, 0.62, 2.52], [8.07, 0.05, 0.07], [0.55, 13.5, 0.07]]}}, "density": {"method": "The volume that VASP's r²SCAN+rVV10 gave after the learned potential's quench.", "known_error": "It was about 4% under the measured density in 32 chalcogenide glasses and films.", "g_per_cm3": 5.7}, "thermal_conductivity": {"method": "Calculated by the harmonic theory of Allen and Feldman, in r²SCAN+rVV10 without spin, by our plane-wave PAW DFT code. That relaxed the cell's atoms again at its volume, to 0.003 eV/Å, and found its force constants by perturbation theory, at 300 eV and Γ. They were interpolated to 4×4×4 wavevectors. The long-ranged forces of the Born charges are left out in this cell, and the levels there are smeared by 0.05 eV. A mode's diffusivity sums its couplings to the others by the heat flux, and we gave that sum's delta function a Gaussian's standard deviation of 0.33 meV, which is four spacings of the lower half of the modes. The modes have Bose–Einstein statistics, and the structure is frozen at every temperature. Anharmonicity, the long free paths of sound waves, any electrons' heat and a film's interfaces are left out.", "known_error": "It usually reads low, and it failed its check on changes. For about 35 chalcogenide glasses and films at room temperature, it gave a median of about 0.75 of the measured value, and 0.6 to 1.15 for eight in ten. Most bulk selenides read about 0.7, as did Ge₂Sb₂Te₅, the best-measured film, while one laboratory's films and two Te-rich glasses mostly read high. It followed the changes among bulk Ge–Ga–Se glasses, but among like tellurides it did worse than assuming none. Other temperatures are unchecked, and many such glasses soften or crystallise below 600 K.", "cautions": ["Some of these results are doubtful; see the notes after them."], "at_300_k_w_per_m_k": 0.169, "along_x_y_and_z_at_300_k_w_per_m_k": [0.172, 0.169, 0.165], "by_temperature_w_per_m_k": {"100 K": 0.155, "150 K": 0.163, "200 K": 0.166, "250 K": 0.168, "300 K": 0.169, "400 K": 0.169, "500 K": 0.17, "600 K": 0.17}, "notes_on_the_results": {"cautions": ["In this cell, some interpolated modes away from Γ are imaginary, and are left out.", "Its response to a field was very uneven, or off by over 10% by the program's estimate, so it was run again without the field."]}}, "notes_on_the_results": {"remarks": ["2 of the 6 melts showed Bragg peaks at first, and ended amorphous only when cooled again, faster."]}, "run_times": ["r²SCAN+rVV10 relaxation, perturbation theory with a field and Allen–Feldman sums in our DFT code (100 atoms): 1,316 s on 16 vCPUs (AMD EPYC).", "r²SCAN+rVV10 relaxation, perturbation theory and Allen–Feldman sums in our DFT code (100 atoms): 953 s on 16 vCPUs (AMD EPYC)."]}